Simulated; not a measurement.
{"formula": "CrB2", "space_group": "P6/mmm", "property": "relaxed structure and ground state", "method": {"name": "r²SCAN+D4", "program": "dft", "in_general": "The crystal is relaxed with density functional theory in a plane-wave PAW code, using r²SCAN+D4, with spin. That is r²SCAN, a meta-GGA functional, with the D4 correction for dispersion forces. DFT starts from a learned potential's guess (PET-MAD or PET-OMat) where that lies near the starting structure, and from the starting structure too where the guess goes far. A few collinear magnetic orders are tried wherever a moment survives, and the relaxation keeps the starting symmetry unless such an order lowers it. All this is at 0 K, for perfectly ordered crystals, without zero-point energy, spin–orbit coupling or a Hubbard U. D4 adds an attraction between pairs of atoms, whose strength goes by their elements, their numbers of neighbours and their estimated charges, and a term for triples. For many elements the pairs' strength can change abruptly with the number of neighbours, which put steps of up to 40 meV per atom in the energies of their measured crystals as we scaled the cells. Such steps turned up with Be, Na, Mg, K, Ca, Cr, Mn, Fe, Co, Ni, Rb, Sr, Tc, Ru, Pd, In, Sn, Cs, Ba, Eu, Re, Os, Tl and Pb, though seldom with some of them. Smaller ones, of up to about 7 meV per atom, also turned up with some of the other elements, most often Mo and W.", "caveats": ["In our tests, without D4, r²SCAN made most magnetic metals' net moments too large, a few by over half. A weak moment can be several times too large, and even a large one may not be real.", "r²SCAN puts the magnetic metals Cr, Fe and Co too low in energy beside many of their compounds, so one that has been made can seem unstable, most of all where that element is among its competing phases. In our tests, the formation energies of CoSb, Co₂P, Zr₂Co, HfCo₂, FeGe, FeSi and Cr₃Si lay about 0.1 to 0.2 eV per atom above measured ones, but those of Pt's alloys with Cr or Fe (CrPt₃, FePt, FePt₃ and Fe₃Pt) lay about as far below."]}, "notes": ["r²SCAN puts the magnetic metals Cr, Fe and Co too low in energy beside many of their compounds, so one that has been made can seem unstable, most of all where that element is among its competing phases. In our tests, the formation energies of CoSb, Co₂P, Zr₂Co, HfCo₂, FeGe, FeSi and Cr₃Si lay about 0.1 to 0.2 eV per atom above measured ones, but those of Pt's alloys with Cr or Fe (CrPt₃, FePt, FePt₃ and Fe₃Pt) lay about as far below.", "In our tests, without D4, r²SCAN made most magnetic metals' net moments too large, a few by over half. A weak moment can be several times too large, and even a large one may not be real.", "The dispersion term of r²SCAN+D4 can change abruptly with an atom's number of neighbours. As we scaled measured crystals' cells, this put steps of up to 41 meV per atom in the energies of some with Cr. We didn't check this crystal or its elements' references for such a step. One could make its cell and energy wrong."], "caution": "Some of these results are doubtful; see the notes after them.", "values": {"volume_Å3_per_atom": 7.72, "density_g_per_cm3": 5.28, "formation_energy_eV_per_atom": -0.388, "band_gap_eV": 0.0, "magnetic_order": "antiferromagnetic", "net_spin_moment_μB_per_formula_unit": 0.0, "largest_atomic_spin_moment_μB": 1.85}, "structure": {"cell": {"a": 2.955, "c": 3.062}, "sites": [["Cr", "1a", 0, 0, 0], ["B", "2d", "1/3", "2/3", 0.5]], "relaxed_in": "r²SCAN+D4", "starting_structure": "a measured one from the Crystallography Open Database", "before_relaxation": {"space_group": "P6/mmm", "cell": {"a": 2.97, "c": 3.07}, "sites": [["Cr", "1a", 0, 0, 0], ["B", "2d", "1/3", "2/3", 0.5]]}}, "measured": ["Measured at an unlisted temperature: a = 2.970 Å and c = 3.070 Å (Post et al., Acta Metallurgica, 1954; COD 1510641). The relaxed volume is 1.3% smaller."], "notes_on_the_results": {"notes": ["Relaxed CrB₂: space group P6/mmm, 3 atoms in the primitive cell, 7.72 Å³ per atom, 5.28 g/cm³", "Neighbours: Cr has 12 B at 2.29 Å and 8 Cr (6 at 2.95 and 2 at 3.06 Å). B has 3 B at 1.71 Å and 6 Cr at 2.29 Å.", "Formation energy: −0.388 eV per atom, from antiferromagnetic bcc Cr (space group Im-3m) and α-rhombohedral B (space group R-3m).", "Magnetism: antiferromagnetic, with no net moment. Spins are opposed in 2/3 of the Cr–Cr pairs at 2.95 Å and in none at 3.06 Å. The spins form alternating (100) layers, 2.6 Å apart. The moments within atomic spheres, whose radii are about 0.4 of each atom's shortest bond and so grow with it, are Cr ±1.85 μB.", "This is the lowest state found from 13 collinear starts. On the structure relaxed from parallel spins, rougher runs with fewer k-points give the states these energies in meV per Cr, by the share of Cr–Cr pairs that are opposed: this order (2/3 at 2.97 Å, none at 3.04 Å and 2/3 at 5.15 Å), −18.6; 2/3 at 2.97 Å, none at 3.04 Å and 1/3 at 5.15 Å, −12.2; parallel, 0; none at 2.97 Å, all at 3.04 Å and none at 5.15 Å, +7.6. With each relaxed and with the full k-points, this state lies 28 meV per Cr below parallel spins. The list leaves out further states, from +20 up.", "By our own fit to the orders' energies, the couplings compete. So a non-collinear order, which this search leaves out, may be lower.", "This order strains the crystal by up to 0.6%, which is averaged out in the structure above.", "Band gap (r²SCAN+D4): none, so it is a metal. The density of states at the Fermi level, averaged over about 0.1 eV, is 0.37 per eV per atom."], "on_the_method": {"caveats": ["By our own fit to the orders' energies, the couplings compete. So a non-collinear order, which this search leaves out, may be lower."]}}, "run_times": {"this_calculation": ["r²SCAN+D4 single point, 19 runs: from 2 s (3 atoms, 8×8×8 k-mesh, spin-polarised) to 24 s (6 atoms, 1,848 k-points, spin-polarised) on 4 vCPUs (Intel Xeon), summing to 3.0 min.", "r²SCAN+D4 relaxation, 2 runs (spin-polarised): 28 s (3 atoms, 1,911 k-points, 8 steps) and 51 s (6 atoms, 882 k-points, 6 steps) on 4 vCPUs (Intel Xeon).", "r²SCAN+D4 relaxation, 3 runs (spin-polarised): from 12 s (6 atoms, 810 k-points, 7 steps) to 23 s (6 atoms, 800 k-points, 5 steps) on 16 vCPUs (AMD EPYC), summing to 48 s.", "r²SCAN+D4 single point with band energies (6 atoms, 1,848 k-points, bands at 710 k-points, spin-polarised): 21 s on 16 vCPUs (AMD EPYC).", "Together these used 36 vCPU-minutes."]}}